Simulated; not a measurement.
{"formula": "KCO", "space_group": "I4/mmm", "property": "band gap under pressure", "method": {"name": "r²SCAN, from cells of slightly less and more volume with the shape and atoms relaxed, at 0 K", "program": "dft", "known_error": "In our tests of r²SCAN on nine mostly stiff crystals without moments, the gap's dE/d ln V was on average 1.0 eV from the measured one and its dE/dP 7 meV per GPa, though a soft crystal's error per GPa can be many times that."}, "notes": ["The remaining notes are on the crystal's structure and ground state.", "The gap in r²SCAN is typically 20 to 30% too narrow, by our tests."], "caution": "Some of these results are doubtful; see the notes after them.", "values": {"gap_slope_with_pressure_meV_per_GPa": 134, "gap_slope_with_log_volume_eV": -4.75, "least_direct_gap_slope_with_log_volume_eV": -4.83, "hydrostatic_bulk_modulus_GPa": 35.5}, "structure": {"cell": {"a": 3.914, "c": 12.677}, "sites": [["K", "4e", 0, 0, 0.1416], ["C", "4e", 0, 0, 0.4515], ["O", "4e", 0, 0, 0.3492]], "relaxed_in": "r²SCAN", "starting_structure": "a calculated one from the Materials Cloud three-dimensional crystals database, as copied in the data set Massive Atomic Diversity"}, "ground_state": {"method": "r²SCAN", "program": "dft", "energy_above_hull_meV_per_atom": 357, "band_gap_eV": 2.86, "magnetic_order": "none"}, "notes_on_the_results": {"notes": ["With 2% less and more volume (steps of 0.02 in ln V), and the shape and atoms relaxed, the pressure changes by +0.74 and −0.67 GPa, which is a bulk modulus of 35.5 GPa. Each 1% of volume changes a by 0.36% and c by 0.27%.", "The r²SCAN gap changes by +96 meV when squeezed and by −94 meV when stretched, so dE/d ln V is −4.75 eV and dE/dP is 133.8 meV per GPa.", "The least direct gap changes by +98 meV when squeezed and by −95 meV when stretched, so its dE/d ln V is −4.83 eV and its dE/dP is 136.2 meV per GPa.", "In this method a strain lowers the structure's energy, so it is mechanically unstable, and these results are for it with its symmetry kept."]}, "run_times": {"this_property": ["r²SCAN relaxation in a fixed cell, 5 runs (6 atoms, 400 k-points): from 9 s (1 step) to 13 s (4 steps) on 4 vCPUs (Intel Xeon), summing to 56 s.", "r²SCAN single point with band energies, 3 runs (6 atoms, 100 k-points, bands at 51 k-points): 8 to 9 s each on 4 vCPUs (Intel Xeon), summing to 25 s.", "Together these used 5.4 vCPU-minutes."]}}